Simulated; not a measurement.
{"formula": "ZnAlSbTe", "space_group": "R3m", "property": "piezoelectric response", "method": {"name": "r²SCAN+rVV10, from the Berry phases and stresses of strained cells, the Born charges and the vibrations at Γ, at 0 K, with the response to a field in r²SCAN", "program": "dft", "known_error": "In our tests of r²SCAN on three crystals like wurtzite, d₃₃ was 2 to 20% from the measured one, and a soft crystal's coefficients, or those whose electrons' and atoms' parts largely cancel, can be much further off."}, "notes": ["The coefficients are the independent ones of one domain, in Voigt's notation, with x along a and y in the plane of a and b. e is for a held strain, and d for a free crystal.", "The values leave out spin–orbit coupling.", "The remaining notes are on the crystal's structure and ground state.", "The gap in r²SCAN+rVV10 is typically 20 to 30% too narrow, by our tests.", "With spin–orbit coupling a gap in r²SCAN+rVV10 is usually too narrow, so it needn't be nearer the real one than the gap without."], "caution": "Some of these results are doubtful; see the notes after them.", "structure": {"cell": {"a": 4.33, "c": 21.199}, "sites": [["Zn", "3a", 0, 0, 0], ["Al", "3a", 0, 0, 0.4969], ["Sb", "3a", 0, 0, 0.1229], ["Te", "3a", 0, 0, 0.6226]], "relaxed_in": "r²SCAN+rVV10", "starting_structure": "a calculated one from the Alexandria database"}, "values": {"largest_longitudinal_e_C_per_m2": 0.13, "largest_longitudinal_d_pC_per_N": 1.6, "largest_shear_d_pC_per_N": 2.6, "size_of_hydrostatic_d_pC_per_N": 1.1, "largest_longitudinal_g_mV_m_per_N": 16.1, "largest_thickness_coupling_k2_percent": 0.2, "largest_shear_thickness_coupling_k2_percent": 0.2, "largest_clamped_film_e31f_C_per_m2": 0.11, "largest_harvesting_figure_GPa": 0.1, "e_C_per_m2": {"e15": 0.06, "e22": 0.07, "e31": 0.1, "e33": -0.03}, "d_pC_per_N": {"d15": 1.7, "d22": 0.9, "d31": 1.0, "d33": -0.8}, "elastic_constants_GPa": {"C11": 97.4, "C12": 35.0, "C13": 29.1, "C33": 105, "C44": 25.2, "C14": -8.6}}, "ground_state": {"method": "r²SCAN+rVV10", "program": "dft", "energy_above_hull_meV_per_atom": 9, "magnetic_order": "none"}, "notes_on_the_results": {"notes": ["The longitudinal e is largest in size along (x, y, z) = (0.00, 0.90, 0.43), at +0.13 C/m². Of that, +0.69 comes from the electrons with the atoms held, and −0.56 from the atoms' shifts.", "A plate's most nearly longitudinal thickness vibration has a coupling k² of up to 0.2%, with the plate's normal along (x, y, z) = (0.00, 0.89, 0.45). Along it, the static permittivity with the cell held is 11.0, and the stiffness against stretching is 103 GPa. A shear thickness vibration's k² is up to 0.2%, with the normal along a.", "In a film that its substrate holds in the plane, the transverse coefficient e₃₁,f, which is the charge on its faces for a stretch in the plane, is up to 0.11 C/m² in size, with the film's normal along (x, y, z) = (0.02, 0.00, 1.00). The harvesting figure e₃₁,f²/ε is up to 0.1 GPa, with the normal along (x, y, z) = (0.02, 0.00, 1.00), where the film's relative permittivity is 11.2.", "In size, the largest longitudinal d is 1.6 pC/N, along (x, y, z) = (0.00, 0.92, 0.40). The largest voltage coefficient g of a plate with electrodes on its faces, which is d over the free crystal's permittivity, both along its normal, is 16.1 mV m/N, along (x, y, z) = (0.00, 0.92, 0.39). The largest shear coefficient of any cut is 2.6 pC/N in size, with the field along a, and the shear in a plane that contains the field. The hydrostatic coefficient, which is the polarisation that an equal pressure on all sides gives, is 1.1 pC/N in size. For a field along the polar axis, in whichever sense gives the larger result, the least of the three principal strain coefficients is −0.8 pC/N. That is no further from zero than its error of 0.8 pC/N, so its sign isn't settled.", "The electrons' and the atoms' parts largely cancel, so e and the figures that follow from it are rough."]}, "run_times": {"this_property": ["r²SCAN+rVV10 finite-difference Γ-point phonons with their ground state (4 atoms, 196 k-points): 81 s on 16 vCPUs (AMD EPYC).", "r²SCAN DFPT permittivity and Born charges with their ground state (4 atoms, 196 k-points, 1,344-point k-mesh for the field's response in a reduced basis): 2.2 min on 16 vCPUs (AMD EPYC).", "r²SCAN+rVV10 single point with Berry-phase polarisation, 5 runs (4 atoms, 8×8×8 k-mesh): 27 to 44 s each on 4 vCPUs (AMD EPYC), summing to 3.3 min.", "Together these used 70 vCPU-minutes."]}}